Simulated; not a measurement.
{"series": "The resistivity of foreign atoms on the Zr site 2e of Zr4Al3", "what_changes": "the foreign element", "about": "These values are gathered from the members' own records, and the series may have further members that aren't given here. A pair of members is compared in the methods that have both. The methods disagree on it if two put it in opposite orders, each by more than any stated margin, and it's otherwise too close to tell if one is within that margin. Signs are counted likewise. A percentage is null where the mean size is within the margin. Agreement between methods doesn't show that they're right.", "quantities": [{"quantity": "the added resistivity in the dilute limit, in µΩ·cm per at.%, as a mean over directions", "methods_and_checks": ["The cold residual resistivity of a lone relaxed defect, by plane-wave PAW DFT, with no spin–orbit coupling. This method passed its lab check on elemental metals. The main method differed from the measured residual resistivities of 67 solutes and vacancies, in 12 elemental metals, by 30% on average, where our limit for passing is 35%. The 6 vacancies were off by a factor of 1.6 on average (5 too high), and the 12 solutes in cobalt by a factor of 1.6 on average (11 too low). The worst was a magnetic solute, too low by a factor of 4.9 in r²SCAN, but within a quarter in three other functionals. The main method differed from 6 less certain values, among them Ru's only two, by a factor of 2.3 on average. We found no measurement for Rh, Ir or a compound."], "members": [{"member": "C bound to a vacancy on the Zr site 2e", "note": "A host atom has moved 0.94 Å from its site, so the name says only how the defect began, and the method is less reliable for it.", "r²SCAN": 47.9, "PBEsol": 45.2, "RPBE": 48.2, "LAK": 51.8}, {"member": "N begun on the Zr site 2e, with a host atom displaced", "note": "A host atom has moved 2.06 Å from its site, so the name says only how the defect began, and the method is less reliable for it. It has a moment only in r²SCAN, and r²SCAN tends to overstate metals' moments.", "r²SCAN": 49.5, "PBEsol": 45.7, "RPBE": 48.1}, {"member": "O bound to a vacancy on the Zr site 2e", "r²SCAN": 44.1, "PBEsol": 40.6, "RPBE": 44.2, "LAK": 51.2}, {"member": "Cl bound to a vacancy on the Zr site 2e", "r²SCAN": 30.4, "PBEsol": 29.7, "RPBE": 30.5, "LAK": 32.2}], "agreement": {"margin": 0.1, "PBEsol against r²SCAN": {"on_each_member's_sign": {"agree": 4, "disagree": 0}, "on_each_pair's_order": {"agree": 6, "disagree": 0}, "mean_difference": -2.67, "mean_absolute_difference_as_percent_of_the_mean_size": 6.2, "mean_absolute_difference_in_changes_between_members_as_percent_of_their_mean_size": 16.5}, "RPBE against r²SCAN": {"on_each_member's_sign": {"agree": 4, "disagree": 0}, "on_each_pair's_order": {"agree": 5, "disagree": 0, "too_close_to_tell": 1}, "mean_difference": -0.225, "mean_absolute_difference_as_percent_of_the_mean_size": 1.1, "mean_absolute_difference_in_changes_between_members_as_percent_of_their_mean_size": 8.3}, "LAK against r²SCAN": {"on_each_member's_sign": {"agree": 3, "disagree": 0}, "on_each_pair's_order": {"agree": 3, "disagree": 0}, "mean_difference": 4.27, "mean_absolute_difference_as_percent_of_the_mean_size": 10.5, "mean_absolute_difference_in_changes_between_members_as_percent_of_their_mean_size": 30.3}}}]}